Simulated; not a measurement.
{"formula": "KMgIrCl6", "space_group": "P-31c", "property": "refractive index and optical absorption", "method": {"name": "r²SCAN+rVV10 by independent particles, moved to HSE06's gap, without excitons, local fields, phonons or spin–orbit coupling", "program": "dft", "known_error": "In our tests on 54 crystals with direct gaps over 1.2 eV, it missed the refractive index measured below the gap by 3% on average, while Abbe numbers were about a quarter too high, and absorption near the edge was often only half the measured."}, "notes": ["If p, d or f levels of Ir form a band edge, spin–orbit coupling mixes them, which can brighten a weak or forbidden transition, though not one that parity forbids.", "If this gap lies between the filled and the empty d levels of Ir, excitations within that shell can absorb light far below it.", "The onsets share the error of HSE06's gap. We have no test on such crystals, and in our tests on nine compounds of Pd, Pt or Ir without moments, none an oxide, fluoride or chloride, HSE06 missed the measured gap by 0.3 eV on average, either way.", "Coordinates of k are in the reciprocal axes of the conventional cell.", "The remaining notes are on the crystal's structure and ground state.", "In our tests on compounds of Rh, Ir, Pd, Pt or Au with oxygen or a halogen, the gap in r²SCAN+rVV10 was typically 30 to 50% narrower than HSE06's, which may itself be too wide.", "With spin–orbit coupling a gap in r²SCAN+rVV10 is usually too narrow, so it needn't be nearer the real one than the gap without."], "caution": "Some of these results are doubtful; see the notes after them.", "values": {"refractive_index_at_long_wavelengths": 1.79, "electronic_permittivity": 3.19, "refractive_index_at_589_nm": 1.82, "refractive_index_at_589_nm_by_polarisation": {"across c": 1.83, "along c": 1.8}, "birefringence_at_long_wavelengths": 0.029, "birefringence_at_589_nm": 0.035, "abbe_number": 30, "onset_of_direct_absorption_at_1_per_μm_eV": 3.93, "onset_above_band_gap_eV": 0.03, "onset_of_direct_absorption_at_10_per_μm_eV": 4.04, "direct_absorption_at_589_nm_per_μm": 0, "efficiency_of_an_ideal_solar_cell_0.5_μm_thick_by_direct_absorption_percent": 0.1}, "structure": {"cell": {"a": 6.256, "c": 13.751}, "sites": [["K", "2b", 0, 0, 0], ["Mg", "2c", "1/3", "2/3", 0.25], ["Ir", "2d", "2/3", "1/3", 0.25], ["Cl", "12i", 0.0166, 0.37, 0.651]], "relaxed_in": "r²SCAN+rVV10", "starting_structure": "a calculated one from the Alexandria database"}, "ground_state": {"method": "r²SCAN+rVV10", "program": "dft", "energy_above_hull_meV_per_atom": 26, "magnetic_order": "none"}, "notes_on_the_results": {"notes": ["Every transition is moved up by 1.24 eV, which makes the least direct gap 3.92 eV, as in HSE06. That is also its band gap, to within 0.02 eV.", "The transition across r²SCAN+rVV10's least direct gap, at a point near k = (0.25, 0.21, 0.47), is weak: its Kane energy 2|p|²/m is 0.01 eV, as a mean over polarisations (0.01 across c and 0.00 along c). That is summed over the 2 transitions within about 0.03 eV of the lowest. The first transition at that point whose mean Kane energy is 1 eV or more lies 2.39 eV higher.", "The polarisations' onsets lie close together: their spread, from where one reaches 1 per μm to where all do, is 0.01 eV.", "Up to 11 eV, the mean ε₂, smoothed by 0.1 eV, has 5 peaks, of which the lowest in energy and the most prominent are 0.91 at 4.1 eV, 2.0 at 5.8 eV, 4.6 at 6.4 eV and 5.9 at 7.6 eV.", "Spin–orbit coupling, which is left out, narrows the least direct gap by 0.17 eV, and may move the onsets by as much."]}, "run_times": {"this_property": ["HSE06 single point with band energies (18 atoms, 32 k-points, bands at 3 k-points): 54 s on 16 vCPUs (Intel Xeon).", "r²SCAN+rVV10 single point with independent-particle optics (18 atoms, 48 k-points, 173 bands, k·p interpolation between the k-points): 69 s on 4 vCPUs (Intel Xeon).", "r²SCAN+rVV10 single point with independent-particle optics (18 atoms, 48 k-points, 1 k-point for the optics, 47 empty bands): 43 s on 4 vCPUs (Intel Xeon).", "Together these used 22 vCPU-minutes."]}}